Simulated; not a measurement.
{"formula": "Ca2ScVO6", "space_group": "P2_1/c", "property": "band gap", "method": {"name": "HSE06, without phonons or spin–orbit coupling, but for the values that name the coupling", "program": "dft", "known_error": "In our tests on 25 oxides of early transition metals to which it gave 2 to 4 eV, HSE06 missed the measured gap, mostly an edge of absorption, by 0.4 eV on average, and was usually too wide."}, "structure": {"cell": {"a": 5.381, "b": 5.513, "c": 9.353, "beta": 124.89}, "sites": [["Ca", "4e", 0.2607, 0.0487, 0.7495], ["Sc", "2a", 0, 0, 0], ["V", "2d", 0.5, 0, 0.5], ["O", "4e", 0.1796, 0.024, 0.2638], ["O", "4e", 0.2626, 0.6943, 0.0427], ["O", "4e", 0.3545, 0.2199, 0.0462]], "relaxed_in": "r²SCAN", "starting_structure": "a calculated one from the Alexandria database"}, "values": {"band_gap_eV": 3.11, "gap_type": "direct", "valence_top_at": "Γ", "conduction_bottom_at": "Γ", "least_direct_gap_eV": 3.11, "band_gap_with_spin_orbit_eV": 3.1}, "ground_state": {"method": "r²SCAN", "program": "dft", "energy_above_hull_meV_per_atom": 59, "band_gap_eV": 2.07, "magnetic_order": "none"}, "notes_on_the_results": {"notes": ["The gap with spin–orbit coupling is HSE06's, less the 0.01 eV that the coupling takes from the gap in r²SCAN on this structure."]}, "run_times": {"this_property": ["HSE06 single point with band energies (20 atoms, 54 k-points, bands at 10 k-points): 41 s on 16 vCPUs (AMD EPYC).", "r²SCAN+SOC single point with band energies (20 atoms, 36 k-points, with a search for the band edges over many further k-points): 18 s on 16 vCPUs (AMD EPYC).", "Together these used 16 vCPU-minutes.", "Of these, the runs added for a study of the band edges with spin–orbit coupling (methods run: r²SCAN+SOC) used 4.8 vCPU-minutes.", "A calculation may also rest on runs that weren't added for it."]}}